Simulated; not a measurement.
{"formula": "URuSi", "space_group": "Pnma", "property": "plasma frequency and Fermi velocity", "method": {"name": "r²SCAN", "program": "The DFT code and BoltzTraP2 26.3.1", "known_error": "In our tests on 28 metals, its plasma frequencies missed the measured ones by 13% in the median and were mostly too high, most of all in the magnets Fe and FeSn, at 1.7 and 2.6 times the measured."}, "notes": ["BoltzTraP2 interpolated the bands from 390 irreducible k-points. The sums over the Fermi surface are at 300 K, without spin–orbit coupling, averaged over magnetic domains. The plasma frequency is Drude's, unscreened. All electrons are taken to have one mean free path λ, which isn't calculated. Correlations that make electrons heavier are left out.", "In reality an actinide's 5f bands are much changed by spin–orbit coupling and by correlation, which are left out, so these figures are only a rough guide wherever those bands reach the Fermi level.", "These are the figures of the magnetic order that is given, and can change much with that order.", "The remaining notes are on the crystal's structure and ground state.", "A partly filled 5f shell has several states in r²SCAN, and a calculation can end in one that is up to 0.1 eV per atom above the lowest, with another gap and another ranking of the magnetic orders. In our tests, r²SCAN's volumes for metals with moments on uranium ran from 4% too small to 7% too large.", "DFT can miss strong correlation in the 5f bands of uranium, so the real states at the Fermi level may be quite different.", "r²SCAN can give a metal moments that are too large, or that the real one lacks, and can choose the wrong order."], "caution": "The crystal's structure or ground state is in some doubt; see the notes after the results.", "structure": {"cell": {"a": 7.232, "b": 4.32, "c": 6.79}, "sites": [["U", "4c", 0.0207, 0.25, 0.169], ["Ru", "4c", 0.362, 0.25, 0.9318], ["Si", "4c", 0.1976, 0.25, 0.6116]], "relaxed_in": "r²SCAN", "starting_structure": "a calculated one from the Materials Project"}, "values": {"plasma_frequency_eV": 1.29, "rms_fermi_velocity_1e5_m_per_s": 1.24, "resistivity_times_mean_free_path_1e-16_ohm_m2": 39.5, "lowest_plasma_frequency_eV": 1.14, "highest_plasma_frequency_eV": 1.46, "resistivity_times_mean_free_path_along_best_axis_1e-16_ohm_m2": 34.9, "resistivity_times_mean_free_path_along_worst_axis_1e-16_ohm_m2": 45.2}, "ground_state": {"method": "r²SCAN", "program": "dft", "energy_above_hull_meV_per_atom": 20, "magnetic_order": "antiferromagnetic"}, "notes_on_the_results": {"notes": ["The plasma frequency is 1.46 eV along b, 1.26 along c and 1.14 along a, with a root mean square of 1.29. On their own k-mesh, these sums have 0.74 states per eV and atom at the Fermi level.", "The resistivity times λ is 34.9 × 10⁻¹⁶ Ω m² along b, 39.7 along c and 45.2 along a, with a harmonic mean of 39.5.", "The remaining notes are on the crystal's structure and ground state.", "Learned potentials relaxed some other structures of this formula and put them higher, and DFT didn't calculate them, so one may still be lower.", "The ground state's moments on uranium are the spins alone, without the orbital moments that spin–orbit coupling brings. The real moments on uranium, and their order, may be quite different, and in many such metals they vanish.", "Its starting structure has U atoms only 2.90 Å apart, so it was also relaxed from the more open forms that r²SCAN gives UIrSi and URhSi. Its ground state, which is the lowest of the three, comes from one of those.", "Its structure is the one to which parallel spins relaxed, since relaxing its own order promised next to no gain. That leaves forces of up to 0.07 eV/Å."]}, "run_times": {"this_property": ["r²SCAN single point with band energies, 6 runs (24 atoms, 216 k-points, spin-polarised): from 6.2 min (bands at 195 k-points) to 16 min (bands at 320 k-points) on 16 vCPUs (Intel Xeon), summing to 61 min.", "BoltzTraP2, band interpolation and Boltzmann transport, 3 runs (24 atoms, 32 bands): from 6 s (59 irreducible k-points) to 12 s (390 irreducible k-points) on 4 vCPUs (AMD EPYC), summing to 25 s.", "Together these used 16 vCPU-hours."]}}